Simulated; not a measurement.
{"formula": "BaNdNpO6", "space_group": "P-31c", "property": "refractive index and optical absorption", "method": {"name": "r²SCAN by independent particles, moved to HSE06's gap, without excitons, local fields, phonons or spin–orbit coupling", "program": "our DFT code", "known_error": "We have no test with 4f electrons held in the core, and in our tests on 54 other crystals with direct gaps over 1.2 eV, it missed the refractive index measured below the gap by 3% on average."}, "notes": ["The onsets share the error of HSE06's gap. In our three tests on gaps that end in an empty f level, HSE06 without spin–orbit coupling lay 0 to 1.1 eV above the measured optical gap.", "The remaining notes are on the crystal's structure and ground state.", "Nd is calculated as trivalent, with its 4f electrons held in the core, so their moment and levels are left out. Its PAW file is pslibrary's, regenerated with an added f projector that was set by agreement with VASP.", "Where empty 5f levels set the gap, that in r²SCAN can be far narrower than a hybrid functional's, and we haven't tested it against measurement.", "With spin–orbit coupling a gap in r²SCAN is usually too narrow, so it needn't be nearer the real one than the gap without.", "The ground state's values with spin–orbit coupling are our DFT code's without it, plus the changes that VASP finds in r²SCAN, since our DFT code can't add it with our PAW files that hold 4f electrons in the core."], "caution": "Some of these results are doubtful; see the notes after them.", "values": {"refractive_index_at_long_wavelengths": 1.97, "electronic_permittivity": 3.87, "refractive_index_at_589_nm": 2.03, "refractive_index_at_589_nm_by_polarisation": {"across c": 2.08, "along c": 1.93}, "birefringence_at_long_wavelengths": 0.139, "birefringence_at_589_nm": 0.153, "abbe_number": 21, "onset_of_direct_absorption_at_1_per_μm_eV": 3.35, "onset_above_band_gap_eV": 0.14, "onset_of_direct_absorption_at_10_per_μm_eV": 4.27, "direct_absorption_at_589_nm_per_μm": 0, "efficiency_of_an_ideal_solar_cell_0.5_μm_thick_by_direct_absorption_percent": 1.7}, "structure": {"cell": {"a": 6.025, "c": 10.457}, "sites": [["Ba", "2b", 0, 0, 0], ["Nd", "2c", "1/3", "2/3", 0.25], ["Np", "2d", "2/3", "1/3", 0.25], ["O", "12i", 0.0425, 0.3955, 0.6457]], "relaxed_in": "r²SCAN", "starting_structure": "a calculated one from the Alexandria database"}, "ground_state": {"method": "r²SCAN", "program": "our DFT code", "energy_above_hull_meV_per_atom": 105, "magnetic_order_without_4f_moments": "none"}, "notes_on_the_results": {"notes": ["Every transition is moved up by 1.69 eV, which makes the least direct gap 3.22 eV, as in HSE06. That is also its band gap, to within 0.02 eV.", "The transition across r²SCAN's least direct gap, at M, is forbidden or nearly so: its Kane energy 2|p|²/m is under 0.01 eV. No transition at that point up to 3.0 eV higher has a mean Kane energy of 1 eV.", "Some polarisation reaches 1 per μm at 3.25 eV, and at 3.37 eV all of them do, a spread of 0.12 eV. By axis, it is first reached at 3.25 eV across c and 3.31 eV along c. In between, the strongest absorption falls back to 0.85 per μm, at 3.30 eV.", "Up to 10 eV, the mean ε₂, smoothed by 0.1 eV, has 5 peaks, of which the lowest in energy and the most prominent are 0.23 at 3.5 eV, 4.1 at 4.7 eV, 6.1 at 7.4 eV and 5.9 at 8.8 eV.", "The shift exceeds the gap that it corrects, so the strength of the absorption near the edge is uncertain. With an empty 5f shell, the real absorption can begin far under HSE06's gap. UO₃'s begins about 1 eV under it (Wei et al., Chem. Sci. 16, 6744, 2025), and uranyl salts absorb from 2.5 eV (Skrodzki et al., Sci. Rep. 8, 11629, 2018), though our HSE06 gives UO₂F₂ a gap of 5.0 eV. If p, d or f levels of Np form a band edge, spin–orbit coupling mixes them, which can brighten a weak or forbidden transition, though not one that parity forbids, and can shrink the spread between polarisations. The 4f electrons of Nd are held in the core, so every transition from or to them is missing, and the real crystal can absorb light below these onsets. r²SCAN misplaces the f levels of Np, so the transitions from or to them are unreliable.", "Spin–orbit coupling, which is left out, narrows the least direct gap by an estimated 0.37 eV, and may move the onsets by as much. A solar cell's efficiency could be far from this one.", "The remaining notes are on the crystal's structure and ground state.", "The ground state's band edges weren't searched for again with spin–orbit coupling, so its gap with that may be too wide."]}, "run_times": {"this_property": ["Our DFT code, HSE06 single point with band energies (18 atoms, 48 k-points, bands at 2 k-points): 2.3 min on 16 vCPUs (Intel Xeon).", "Our DFT code, r²SCAN single point with independent-particle optics, 2 runs (18 atoms, 75 k-points): 33 s (1 k-point for the optics, 73 empty bands) and 11 min (109 empty bands, k·p interpolation between the k-points) on 4 vCPUs (Intel Xeon).", "Together these used 82 vCPU-minutes."]}}